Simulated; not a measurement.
{"formula": "AgInSnS4", "space_group": "Imma", "property": "infrared spectrum", "method": {"name": "r²SCAN, from the harmonic vibrations at Γ and the Born charges", "program": "dft", "known_error": "In our tests of r²SCAN on 200 measured infrared and Raman lines of 41 crystals, half of the frequencies were within 1.6% and nine in ten within 7%, soft ones worst, but no intensity was compared with a measurement."}, "notes": ["By symmetry, the optical modes are 5Ag + 2B1g + 4B2g + 4B3g, seen in Raman spectra alone; 8B1u + 6B2u + 6B3u, seen in infrared spectra alone; and 4Au, seen in neither.", "Only a few kinds of bond are examined in naming a mode's motion, so it may also stretch others.", "The lines are at their harmonic, transverse frequencies. Stability away from Γ wasn't calculated. Intensities are areas, averaged over directions and for a mole of the formula as it's written. A relative one has the largest as 100, and is null where symmetry forbids the line. Brackets give the direction of the field that is absorbed. Only the main shares of the kinetic energy are given.", "The values leave out spin–orbit coupling.", "The remaining notes are on the crystal's structure and ground state.", "r²SCAN puts Cu's and Ag's filled d levels too high, so such a compound's gap is typically 0.6 to 1.1 eV too narrow, and can close."], "values": {"infrared_active_lines": 20, "strongest_line_cm-1": 214, "its_intensity_km_per_mol": 732, "total_intensity_km_per_mol": 2335, "highest_polar_longitudinal_frequency_cm-1": 351, "lines": [{"frequency_cm-1": 56, "symmetry": "B2u (∥ b)", "relative_intensity": 0, "raman_active": false, "kinetic_energy": "In 66%, Sn 19%"}, {"frequency_cm-1": 59, "symmetry": "Au", "relative_intensity": null, "raman_active": false, "kinetic_energy": "In 52%, Sn 33%, S 15%"}, {"frequency_cm-1": 60, "symmetry": "B2u (∥ b)", "relative_intensity": 0, "raman_active": false, "kinetic_energy": "Ag 61%, In 29%"}, {"frequency_cm-1": 62, "symmetry": "B3u (∥ a)", "relative_intensity": 0, "raman_active": false, "kinetic_energy": "Sn 60%, In 24%, S 16%"}, {"frequency_cm-1": 67, "symmetry": "B1u (∥ c)", "relative_intensity": 0, "raman_active": false, "kinetic_energy": "Ag 59%, In 17%"}, {"frequency_cm-1": 67, "symmetry": "B3g", "relative_intensity": null, "raman_active": true, "kinetic_energy": "Ag 98%"}, {"frequency_cm-1": 73, "symmetry": "B3u (∥ a)", "relative_intensity": 0, "raman_active": false, "kinetic_energy": "Ag 55%, Sn 34%"}, {"frequency_cm-1": 74, "symmetry": "Ag", "relative_intensity": null, "raman_active": true, "kinetic_energy": "Ag 96%"}, {"frequency_cm-1": 80, "symmetry": "B2g", "relative_intensity": null, "raman_active": true, "kinetic_energy": "Ag 95%"}, {"frequency_cm-1": 89, "symmetry": "B1u (∥ c)", "relative_intensity": 0, "raman_active": false, "kinetic_energy": "In 57%, Sn 37%"}, {"frequency_cm-1": 91, "symmetry": "Au", "relative_intensity": null, "raman_active": false, "kinetic_energy": "Sn 59%, In 36%"}, {"frequency_cm-1": 146, "symmetry": "B2u (∥ b)", "relative_intensity": 12, "raman_active": false, "kinetic_energy": "In 53%, Sn 21%"}, {"frequency_cm-1": 154, "symmetry": "B1u (∥ c)", "relative_intensity": 12, "raman_active": false, "kinetic_energy": "In 43%, Sn 29%, Ag 16%"}, {"frequency_cm-1": 161, "symmetry": "B3u (∥ a)", "relative_intensity": 9, "raman_active": false, "kinetic_energy": "Sn 43%, In 26%, Ag 19%"}, {"frequency_cm-1": 172, "symmetry": "B3g", "relative_intensity": null, "raman_active": true, "kinetic_energy": "S 100%"}, {"frequency_cm-1": 176, "symmetry": "B1g", "relative_intensity": null, "raman_active": true, "kinetic_energy": "S 100%"}, {"frequency_cm-1": 179, "symmetry": "B2g", "relative_intensity": null, "raman_active": true, "kinetic_energy": "S 100%", "motion": "stretches Sn–S"}, {"frequency_cm-1": 195, "symmetry": "B1u (∥ c)", "relative_intensity": 4, "raman_active": false, "kinetic_energy": "Sn 51%, In 41%"}, {"frequency_cm-1": 201, "symmetry": "Ag", "relative_intensity": null, "raman_active": true, "kinetic_energy": "S 99%"}, {"frequency_cm-1": 203, "symmetry": "B1g", "relative_intensity": null, "raman_active": true, "kinetic_energy": "S 100%", "motion": "stretches Sn–S"}, {"frequency_cm-1": 214, "symmetry": "B3u (∥ a)", "relative_intensity": 100, "raman_active": false, "kinetic_energy": "S 70%, Sn 18%", "motion": "stretches Sn–S"}, {"frequency_cm-1": 219, "symmetry": "B2u (∥ b)", "relative_intensity": 4, "raman_active": false, "kinetic_energy": "S 85%"}, {"frequency_cm-1": 222, "symmetry": "Au", "relative_intensity": null, "raman_active": false, "kinetic_energy": "S 86%", "motion": "stretches Sn–S"}, {"frequency_cm-1": 227, "symmetry": "B1u (∥ c)", "relative_intensity": 68, "raman_active": false, "kinetic_energy": "S 67%, Sn 26%", "motion": "stretches Sn–S"}, {"frequency_cm-1": 234, "symmetry": "B2u (∥ b)", "relative_intensity": 62, "raman_active": false, "kinetic_energy": "S 72%, In 17%"}, {"frequency_cm-1": 236, "symmetry": "B3u (∥ a)", "relative_intensity": 6, "raman_active": false, "kinetic_energy": "S 83%", "motion": "stretches Sn–S"}, {"frequency_cm-1": 247, "symmetry": "B3g", "relative_intensity": null, "raman_active": true, "kinetic_energy": "S 99%"}, {"frequency_cm-1": 250, "symmetry": "B2g", "relative_intensity": null, "raman_active": true, "kinetic_energy": "S 97%"}, {"frequency_cm-1": 253, "symmetry": "Ag", "relative_intensity": null, "raman_active": true, "kinetic_energy": "S 99%", "motion": "stretches Sn–S and Ag–S"}, {"frequency_cm-1": 280, "symmetry": "Au", "relative_intensity": null, "raman_active": false, "kinetic_energy": "S 94%"}, {"frequency_cm-1": 284, "symmetry": "B1u (∥ c)", "relative_intensity": 9, "raman_active": false, "kinetic_energy": "S 92%", "motion": "stretches Sn–S"}, {"frequency_cm-1": 300, "symmetry": "B3g", "relative_intensity": null, "raman_active": true, "kinetic_energy": "S 99%"}, {"frequency_cm-1": 304, "symmetry": "Ag", "relative_intensity": null, "raman_active": true, "kinetic_energy": "S 99%", "motion": "stretches Ag–S and Sn–S"}, {"frequency_cm-1": 306, "symmetry": "B2u (∥ b)", "relative_intensity": 16, "raman_active": false, "kinetic_energy": "S 79%, Sn 15%", "motion": "stretches Sn–S and Ag–S"}, {"frequency_cm-1": 309, "symmetry": "B2g", "relative_intensity": null, "raman_active": true, "kinetic_energy": "S 98%", "motion": "stretches Sn–S and Ag–S"}, {"frequency_cm-1": 309, "symmetry": "B1u (∥ c)", "relative_intensity": 8, "raman_active": false, "kinetic_energy": "S 83%", "motion": "stretches Ag–S and Sn–S"}, {"frequency_cm-1": 319, "symmetry": "B3u (∥ a)", "relative_intensity": 6, "raman_active": false, "kinetic_energy": "S 82%", "motion": "stretches Ag–S and Sn–S"}, {"frequency_cm-1": 350, "symmetry": "B1u (∥ c)", "relative_intensity": 1, "raman_active": false, "kinetic_energy": "S 95%", "motion": "stretches Ag–S"}, {"frequency_cm-1": 352, "symmetry": "Ag", "relative_intensity": null, "raman_active": true, "kinetic_energy": "S 100%", "motion": "stretches Ag–S"}]}, "structure": {"cell": {"a": 7.65, "b": 7.657, "c": 10.825}, "sites": [["Ag", "4e", 0, 0.25, 0.6177], ["In", "4a", 0, 0, 0], ["Sn", "4c", 0.25, 0.25, 0.25], ["S", "8h", 0, 0.0186, 0.2457], ["S", "8i", 0.2324, 0.25, 0.014]], "relaxed_in": "r²SCAN", "starting_structure": "a calculated one from the Materials Project"}, "ground_state": {"method": "r²SCAN", "program": "dft", "energy_above_hull_meV_per_atom": 0, "magnetic_order": "none"}, "notes_on_the_results": {"notes": ["The Born charges, as means over directions and each element's atoms, are 0.95 for Ag, 3.36 for In, 3.96 for Sn and −2.07 for S. A line's dipole needn't follow from the mean Born charges, since their principal values run from 2.45 to 4.74 for In and from 3.02 to 5.45 for Sn."]}, "run_times": {"this_property": ["r²SCAN DFPT Γ-point phonons, permittivity and Born charges with their ground state (14 atoms, 4×4×4 k-mesh, 6×6×6 k-mesh for the density and further k-points of its own for the field's response): 12 min on 4 vCPUs (Intel Xeon Platinum 8488C)."]}}